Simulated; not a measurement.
{"formula": "Li2NpTiS4", "space_group": "P2/m", "property": "band gap", "method": {"name": "HSE06, without phonons or spin–orbit coupling", "program": "dft", "known_error": "We have no test on such magnets, and in our tests on four magnetic dioxides of actinides HSE06 missed the measured gap by 0.3 eV on average."}, "notes": ["Whether the gap is direct is judged in the zone of the magnetic cell, which is twice as large as the crystal's primitive cell and folds its bands.", "HSE06 can hold up moments and open a false gap in a compound that is really a metal, as many with one d electron or a mixed valence are.", "HSE06 with spin–orbit coupling isn't set up here for magnets.", "Spin–orbit coupling, which is left out, splits a partly filled f shell, and may change this gap markedly.", "The remaining notes are on the crystal's structure and ground state.", "A partly filled 5f shell has several states in r²SCAN, and a calculation can end in one that is up to 0.1 eV per atom above the lowest, with another gap and another ranking of the magnetic orders.", "The ground state's moments on neptunium are the spins alone, without the orbital moments that spin–orbit coupling brings. The real moments on neptunium, and their order, may be quite different, or they may vanish.", "r²SCAN puts the filled 5f levels of neptunium too high and the empty ones too low, so the real gap may be much wider than r²SCAN's.", "The ground state's two gaps alone don't show whether spin–orbit coupling has inverted the bands.", "r²SCAN can choose the wrong magnetic order, or give one to a crystal that really has none."], "caution": "Some of these results are doubtful; see the notes after them.", "structure": {"cell": {"a": 6.436, "b": 3.791, "c": 6.534, "beta": 109.14}, "sites": [["Li", "1a", 0, 0, 0], ["Li", "1e", 0.5, 0.5, 0], ["Np", "1f", 0, 0.5, 0.5], ["Ti", "1g", 0.5, 0, 0.5], ["S", "2m", 0.2641, 0, 0.7544], ["S", "2n", 0.2739, 0.5, 0.2654]], "relaxed_in": "r²SCAN", "starting_structure": "a calculated one from the Alexandria database"}, "values": {"band_gap_eV": 0.16, "gap_type": "indirect", "least_direct_gap_eV": 0.46, "band_gap_with_spin_orbit_eV": null}, "ground_state": {"method": "r²SCAN", "program": "dft", "energy_above_hull_meV_per_atom": 66, "band_gap_eV": 0.08, "band_gap_with_spin_orbit_eV": 0.14, "magnetic_order": "antiferromagnetic", "kind_of_order_is_decided_in_this_method": false}, "notes_on_the_results": {"notes": ["HSE06's state is the lower of two that were found with the d or f orbitals filled differently, by 7 meV per atom.", "The remaining notes are on the crystal's structure and ground state.", "The magnetic order is undecided, since the lowest states are too close to rank with confidence."]}, "run_times": {"this_property": ["HSE06 single point with band energies, 7 runs (16 atoms, 30 k-points, spin-polarised): from 4.8 min (bands at 9 k-points) to 59 min (bands at 17 k-points) on 16 vCPUs, summing to 4.8 h.", "PBEsol+U single point, 2 runs (16 atoms, 8 k-points, spin-polarised): 16 to 87 s each on 4 vCPUs (Intel Xeon).", "PBEsol+U search for the lowest filling of the orbitals (16 atoms, 8 k-points, spin-polarised, light settings): 6.1 min on 4 vCPUs (Intel Xeon).", "Together these used 78 vCPU-hours."]}}